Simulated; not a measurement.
{"formula": "Rb2NpO2F4", "space_group": "C2/m", "property": "Bader charges", "method": {"name": "r²SCAN+U (U = 1 eV on Np), with Bader's analysis of the density", "program": "our DFT code", "known_error": "In our tests on over 100 crystals, our DFT code's and VASP's mean charges of an element differed by 0.01 e in the median, and by about 0.3 e at most, in perchlorates, where our DFT code's match a calculation with all the electrons."}, "notes": ["A Bader charge is not an oxidation state: in a salt it's usually smaller, and in an alloy it also counts how the atoms share the space.", "Our own script averages the atoms' charges, and gives any maximum of the density on a bond between two like atoms of a non-metal or metalloid to those atoms.", "The values leave out spin–orbit coupling.", "The remaining notes are on the crystal's structure and ground state.", "The ground state's moments on neptunium are the spins alone, without the orbital moments that spin–orbit coupling brings. The real moments on neptunium, and their order, may be quite different, or they may vanish.", "With spin–orbit coupling a gap in r²SCAN+U is usually too narrow, so it needn't be nearer the real one than the gap without.", "r²SCAN+U can choose the wrong magnetic order, or give one to a crystal that really has none."], "caution": "The crystal's structure or ground state is in some doubt; see the notes after the results.", "structure": {"cell": {"a": 10.519, "b": 6.411, "c": 4.773, "beta": 91.93}, "sites": [["Rb", "4i", 0.3384, 0, 0.6976], ["Np", "2a", 0, 0, 0], ["O", "4i", 0.134, 0, 0.2399], ["F", "8j", 0.0924, 0.2529, 0.7764]], "relaxed_in": "r²SCAN+U (U = 1 eV on Np)", "starting_structure": "a calculated one, made by putting other elements into a structure from the Materials Project or the Crystallography Open Database and relaxing it with the learned potential PET-OMat"}, "values": {"mean_charges_e": {"Rb": 0.92, "Np": 2.99, "O": -0.92, "F": -0.75}, "mean_basin_volumes_Å3": {"Rb": 25.1, "Np": 14.4, "O": 16.4, "F": 15.9}}, "ground_state": {"method": "r²SCAN+U", "program": "our DFT code", "energy_above_hull_meV_per_atom": 0, "magnetic_order": "ferromagnetic", "kind_of_order_is_decided_in_this_method": false}, "notes_on_the_results": {"notes": ["The remaining notes are on the crystal's structure and ground state.", "The magnetic order is undecided, since the lowest states are too close to rank with confidence."]}, "run_times": {"this_property": ["Our DFT code, r²SCAN+U single point with Bader charges (9 atoms, 240 k-points, spin-polarised): 34 s on 16 vCPUs (Intel Xeon)."]}}